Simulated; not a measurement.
{"step": "cyclo[C(CHCO)CHCHCHCH]* → cyclo[C(CH)CHCHCHCH]* + CO*", "face": "Rh(100)", "about": "Part of a network of reactions for the thermal atomic layer deposition of Rh on itself. The slab was cut from the crystal at rev-vdW-DF2's lattice (a = 3.811 Å), and is 7.6 Å thick, with its lowest 60% of atoms held. In rev-vdW-DF2 its surface energy is 14% above that of the lowest face that was tried, (111). In rev-vdW-DF2's tests of this slab with Cl, CO and an adatom, a finer k-mesh than the energies' moved an energy of adsorption by up to 0.01 eV (0.6%), a wider cell (where the site was the same) by 0.007 eV (0.4%), and more held layers by 0.02 eV (1.1%), where the percentages are of those energies' mean size.", "method": "Plane-wave PAW DFT in our DFT code. rev-vdW-DF2 made the structures and vibrations, from starts that learned potentials proposed, and r²SCAN+rVV10, optB88-vdW and RPBE are single points on those structures. optB88-vdW is close kin to rev-vdW-DF2, so their agreement shows little, and RPBE has no dispersion, so it binds large fragments too weakly. A star marks what is adsorbed. Each fragment is alone in its cell on a clean face, where a film that grows is crowded and rough. Energies are electronic, with no zero-point energy unless they say so. The slab is Rh80, with its lowest 48 atoms held, in a cell of 1.16 nm² by 25 Å, with a dipole correction. Its k-mesh is 2×2 shifted for structures and 3×3 for energies, which are extrapolated from a Gaussian smearing of 0.2 eV. Each energy had a search for lower electronic states. rev-vdW-DF2's also tested for a magnet, and the other methods have spin only where it found one. Wavenumbers are with the slab held still, so by the reduced mass the stretch of a bond to one of its atoms is too low, by up to about half where that atom is much the lighter. Reactants and products are each at their lowest found, and apart, from runs that aren't among those timed here. Atoms count as bonded within 1.22 times the sum of their covalent radii plus 0.1 Å, and hollows of different stacking aren't told apart.", "search": "The learned potential PET-MAD began 18 scans and 40 guesses with the bonds half made, and refined the lowest, which it also tried at 24 other places. Another learned potential climbed from 32 copies of the lowest tops. DFT tried 3 of the lowest paths, and a lower one may exist. Moves between sites and conformers are taken to be faster than the step. One calculator jumped between all these structures, which is the likely cause of any warning on its trajectory's energy.", "known_errors": ["Against 15 barriers of small molecules on Ru, Rh, Ir and NiAl, derived from measurements (three are those of functionals that match molecular beams, one of them RPBE), the mean absolute error was 0.41 eV (46% of the mean size) in rev-vdW-DF2, 0.50 (55%) in r²SCAN+rVV10, 0.35 (39%) in optB88-vdW and 0.16 (18%) in RPBE. On average rev-vdW-DF2 put the 7 from the gas 0.56 eV (77%) too low, the 5 splittings on the surface 0.29 eV (31%) too low and the 3 recombinations 0.28 eV (22%) too high. In rev-vdW-DF2, 29 differences between them of over 0.2 eV (0.87 on average) were 58% off, and 86% had the right sign. So rev-vdW-DF2 missed our pass mark (0.2 eV and 25%, with differences under 50% off and 85% right in sign). RPBE met it. Trends between faces are barely tested. No measured case had a halogen, a precursor or a large ligand, or was on Mo or a silicide.", "A random 162 steps were searched again on PET-MAD alone, about three times as hard and from another seed. In rev-vdW-DF2 its top was over 0.1 eV lower (about 14% of a typical barrier) in 24, and that much higher in 11. Only 10 of the lower ones were converged saddles that lead to the products, and those were at most 0.5 eV lower.", "As a test of the program alone, VASP made r²SCAN+rVV10 single points on the same structures for 1099 steps of smaller fragments without spin. Its barriers differed from our DFT code's by a mean 0.004 eV (0.6% of their mean size), and by at most 0.03."], "outcome": "The top is a saddle that was converged on DFT's forces, with a negative curvature along its mode. DFT relaxations from its two sides gave the structures before and after it. Those could stop at 0.05 eV/Å, so either may be a shelf and no true minimum.", "top_above_the_reactants_eV": {"rev-vdW-DF2": 0.54, "r²SCAN+rVV10": 0.59, "optB88-vdW": 0.55, "RPBE": 0.36, "range": "0.23 eV, 45% of their mean size (0.05 eV without RPBE)"}, "reaction_energy_eV": {"rev-vdW-DF2": -0.5, "r²SCAN+rVV10": -0.49, "optB88-vdW": -0.51, "RPBE": -0.74, "range": "0.25 eV, 45% of their mean size (0.02 eV without RPBE)", "signs": "agree"}, "rates": {"about": "By transition-state theory, at kT/h over the highest in free energy of the top and the two sides, with no tunnelling, diffusion or count of equivalent paths. Where two fragments meet, a constant is per site, and is to be multiplied by both coverages. The adsorbate's atoms vibrate harmonically on a rigid slab, with imaginary modes and those under 50 cm⁻¹ raised to that, which understates the entropy of what is loosely bound.", "°C": [200, 300, 400], "forward": {"rev-vdW-DF2_zero_point_change_to_the_top_eV": -0.04, "rev-vdW-DF2_prefactor_over_the_top_at_300_°C_per_s": "2.1e+13", "log10_rate_constant_per_s": {"rev-vdW-DF2": [7.9, 9.0, 9.7], "r²SCAN+rVV10": [7.4, 8.5, 9.3], "optB88-vdW": [7.9, 8.9, 9.6], "RPBE": [9.8, 10.5, 11.0], "range": [2.4, 2.0, 1.7], "range_without_RPBE": [0.5, 0.5, 0.4]}}, "backward": {"rev-vdW-DF2_zero_point_change_to_the_top_eV": 0.03, "rev-vdW-DF2_prefactor_over_the_top_at_300_°C_per_s": "3.0e+12", "log10_rate_constant_per_s": {"rev-vdW-DF2": [1.2, 3.1, 4.5], "r²SCAN+rVV10": [0.7, 2.7, 4.2], "optB88-vdW": [1.0, 3.0, 4.4], "RPBE": [0.4, 2.5, 4.0], "range": [0.8, 0.6, 0.5], "range_without_RPBE": [0.5, 0.4, 0.3]}}}, "in_rev-vdW-DF2": {"apart": {"cyclo[C(CHCO)CHCHCHCH]*": "O to 2 Rh; C to 2 Rh; C to 1 Rh (×6)", "cyclo[C(CH)CHCHCHCH]*": "C to 2 Rh (×2); C to 1 Rh (×4)", "CO*": "C to 2 Rh"}, "along_the_path": {"before": {"eV_against_the_top_on_the_structures_mesh": -0.55, "parting_C2–C3_Å": 1.46, "bonded": "O to 2 Rh; C to 2 Rh; C to 1 Rh (×6)"}, "top": {"eV_against_the_top_on_the_structures_mesh": 0.0, "parting_C2–C3_Å": 1.9, "bonded": "C to 2 Rh (×2); C to 1 Rh (×5)"}, "after": {"eV_against_the_top_on_the_structures_mesh": -0.59, "parting_C2–C3_Å": 2.85, "bonded": "C to 2 Rh (×3); C to 1 Rh (×4)"}}, "at_the_top": {"bonds_to_the_slab_Å": {"C2–Rh(s)": [2.02, 2.1], "C3–Rh(s)": [2.14, 2.14], "C5–Rh(s)": [2.12], "C6–Rh(s)": [2.3], "C8–Rh(s)": [2.22], "C10–Rh(s)": [2.17], "C12–Rh(s)": [2.09]}, "own_bonds_Å": {"O1–C2": 1.2, "C2–C3": 1.9, "C3–C5": 1.46, "C5–C6": 1.47, "C6–C8": 1.45, "C8–C10": 1.47, "C5–C12": 1.48, "C10–C12": 1.48}, "bader_charge_e": -0.54, "bader_charges_e": {"O1": -1.07, "C2": 0.8, "C3": -0.19, "C5": -0.06, "C6": -0.1, "C8": -0.09, "C10": -0.09, "C12": -0.09}, "work_function_eV": {"clean": 5.37, "with_it": 4.91}, "d_band_centre_of_the_bonded_atoms_when_clean_eV": -1.7, "largest_move_of_a_slab_atom_Å": 0.19, "wavenumbers_cm-1": "401i 99 109 154 171 224 290 293 363 366 433 479 531 578 610 645 744 748 765 809 831 860 875 920 963 1019 1058 1158 1174 1246 1266 1294 1335 1684 2986 3024 3035 3070 3102", "structure_Å": "O1 0.00 0.00 2.78; C2 -0.15 -0.49 1.70; C3 -1.41 -1.91 1.75; H4 -2.26 -1.69 2.42; C5 -0.73 -3.17 1.99; C6 -1.57 -4.37 2.10; H7 -2.59 -4.36 2.49; C8 -0.72 -5.54 2.09; H9 -1.00 -6.47 2.60; C10 0.67 -5.09 2.03; H11 1.45 -5.61 2.60; C12 0.68 -3.60 1.98; H13 1.43 -3.03 2.53; Rh(s) -1.60 -0.48 0.17; Rh(s) 1.08 -0.53 0.10; Rh(s) -1.71 -3.24 0.10; Rh(s) -1.59 -5.93 0.09; Rh(s) 1.10 -5.89 0.06; Rh(s) 1.12 -3.24 -0.02"}}, "run_times": ["a search for a fragment's poses with the learned potential PET-MAD (93 atoms): 899 s on 16 vCPUs (AMD EPYC).", "a search for a step's saddles with the learned potential PET-MAD (93 atoms): 778 s on 16 vCPUs (Intel Xeon).", "rev-vdW-DF2 search for a saddle and its ends in our DFT code, with the learned potential PET-MAD choosing the steps (93 atoms): 1,231 s on 16 vCPUs (AMD EPYC).", "rev-vdW-DF2 relaxation of a slab in our DFT code (80 atoms): 67 s on 16 vCPUs (Intel Xeon).", "rev-vdW-DF2 single point on a slab in our DFT code, with a search for lower electronic states, 3 runs (80 to 93 atoms): 36 to 934 s each on 16 vCPUs (AMD EPYC, Intel Xeon).", "r²SCAN+rVV10 single point on a slab in our DFT code, with a search for lower electronic states, 2 runs (80 to 93 atoms): 157 to 611 s each on 16 vCPUs (AMD EPYC, Intel Xeon).", "optB88-vdW single point on a slab in our DFT code, with a search for lower electronic states, 2 runs (80 to 93 atoms): 66 to 129 s each on 16 vCPUs (AMD EPYC, Intel Xeon).", "RPBE single point on a slab in our DFT code, with a search for lower electronic states, 2 runs (80 to 93 atoms): 144 to 153 s each on 16 vCPUs (Intel Xeon).", "searches for saddles and their ends with a learned potential, and not DFT (93 atoms): 14 s on one shared H100.", "rev-vdW-DF2 force constants of an adsorbate by finite differences in our DFT code, 3 runs (93 atoms): 599 to 1,266 s each on 16 vCPUs (AMD EPYC, Intel Xeon)."]}